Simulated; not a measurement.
{"formula": "Sr2FeSbO6", "space_group": "C2/m", "property": "phonon spectrum", "method": {"name": "harmonic phonons by finite displacements in r²SCAN+U", "program": "Our DFT code for the forces and phonopy 4.13 for the interpolation, with our own scripts for the force constants and sums", "known_error": "In our tests of r²SCAN, 11 of 136 crystals with a measured structure had an imaginary mode, and in 7 crystals whose lowest mode was at 20i to 73i cm⁻¹, VASP's lay within 9 cm⁻¹ of it."}, "notes": ["The force constants are from frozen waves at 8 distinct wavevectors, on a superlattice that is at least 11 Å across.", "Its magnetic state has less symmetry than its space group, as has any distortion that comes with it, which can split modes, and where it makes two kinds of one named point, the softer is listed.", "The LO–TO splitting is from Born charges and ε∞ found by perturbation theory in our DFT code with PBEsol+U, on the crystal as relaxed in PBEsol+U, with a U of 3.5 eV on Fe, so the longitudinal modes and the highest frequency are less sure than the rest.", "The zone's boundary is listed only where a wave doubles the cell.", "The dispersion's lines are in the reciprocal axes of the conventional cell, and run from Γ up to the wave that doubles the primitive cell. A point with * is interpolated, which is least sure for the lowest branches, and can make a real mode imaginary. At ζ = 0 the longitudinal modes have their shift for that direction. The moments make some equivalent directions unlike. Each line is only one of those, and its indices don't say which.", "A negative frequency is an imaginary one.", "Wavevectors q are in the reciprocal axes of the conventional cell.", "The values leave out spin–orbit coupling.", "The remaining notes are on the crystal's structure and ground state.", "In our tests on oxides, the gap in r²SCAN with a U missed measured ones by 0.5 eV on average, and was about as often too wide as too narrow.", "r²SCAN+U can choose the wrong magnetic order, or give one to a crystal that really has none."], "caution": "Some of these results are doubtful; see the notes after them.", "values": {"has_imaginary_modes": true, "most_imaginary_frequency_cm-1": -31, "most_imaginary_at": "q = (1, 0, 0)", "highest_frequency_cm-1": 767, "optical_frequencies_at_gamma_cm-1": [49, 58, 135, 137, 139, 143, 146, 164, 181, 238, 252, 253, 257, 264, 298, 330, 336, 343, 391, 400, 413, 519, 522, 618, 625, 634, 763], "frequencies_at_zone_boundary_cm-1": {"q = (1, 0, 0)": [-31, 93, 107, 123, 125, 138, 143, 150, 164, 179, 225, 230, 246, 261, 272, 283, 296, 302, 314, 347, 376, 399, 437, 461, 524, 615, 616, 627, 706, 747], "q = (0, 0, 1/2)": [77, 87, 97, 111, 118, 123, 152, 160, 180, 181, 207, 208, 219, 256, 265, 274, 285, 319, 341, 349, 351, 366, 449, 450, 555, 565, 595, 599, 744, 766], "q = (1, 0, 1/2)": [81, 90, 102, 110, 119, 120, 144, 150, 182, 182, 203, 212, 222, 259, 261, 272, 291, 309, 339, 352, 356, 369, 447, 454, 559, 562, 590, 601, 744, 767], "q = (1/2, 1/2, 0)": [83, 94, 103, 111, 124, 125, 158, 163, 177, 187, 213, 221, 252, 257, 260, 264, 280, 292, 348, 356, 365, 378, 431, 434, 560, 569, 597, 601, 742, 765], "q = (1/2, 1/2, 1/2)": [84, 101, 106, 110, 111, 123, 146, 147, 179, 183, 225, 236, 249, 265, 266, 270, 287, 316, 323, 332, 381, 385, 436, 464, 527, 616, 621, 624, 708, 746]}, "dispersion_cm-1": {"(ζ, 0, 0)": {"ζ = 0": [0, 0, 0, 49, 58, 135, 137, 139, 143, 164, 165, 181, 238, 253, 257, 264, 298, 318, 330, 343, 391, 400, 413, 425, 519, 522, 618, 633, 726, 763], "ζ = 1/2*": [-28, 83, 105, 118, 120, 123, 142, 144, 151, 160, 184, 230, 249, 254, 262, 270, 281, 302, 327, 343, 388, 410, 420, 442, 520, 561, 615, 629, 718, 761], "ζ = 5/6*": [-31, 95, 108, 120, 126, 134, 145, 152, 160, 190, 212, 226, 249, 259, 270, 277, 298, 299, 317, 346, 379, 401, 435, 458, 523, 607, 614, 627, 708, 750], "ζ = 1": [-31, 93, 107, 123, 125, 138, 143, 150, 164, 179, 225, 230, 246, 261, 272, 283, 296, 302, 314, 347, 376, 399, 437, 461, 524, 615, 616, 627, 706, 747]}, "(0, ζ, 0)": {"ζ = 0": [0, 0, 0, 49, 58, 135, 139, 143, 146, 163, 165, 181, 241, 252, 256, 263, 298, 318, 336, 343, 391, 400, 411, 413, 519, 522, 625, 633, 721, 763], "ζ = 1/2*": [79, 93, 108, 123, 127, 138, 140, 164, 173, 179, 192, 223, 253, 255, 260, 274, 284, 305, 321, 348, 368, 390, 432, 436, 552, 568, 601, 622, 733, 760], "ζ = 1": [-31, 93, 107, 123, 125, 138, 143, 150, 164, 179, 225, 230, 246, 261, 272, 283, 296, 302, 314, 347, 376, 399, 437, 461, 524, 615, 616, 627, 706, 747]}, "(0, 0, ζ)": {"ζ = 0": [0, 0, 0, 49, 58, 135, 137, 139, 143, 151, 174, 181, 238, 253, 255, 264, 297, 318, 330, 338, 391, 400, 413, 437, 519, 522, 618, 629, 727, 763], "ζ = 1/4*": [51, 62, 104, 108, 121, 124, 133, 136, 148, 155, 164, 206, 233, 259, 261, 281, 303, 312, 316, 328, 382, 394, 429, 446, 534, 539, 610, 619, 735, 765], "ζ = 1/2": [77, 87, 97, 111, 118, 123, 152, 160, 180, 181, 207, 208, 219, 256, 265, 274, 285, 319, 341, 349, 351, 366, 449, 450, 555, 565, 595, 599, 744, 766]}}, "density_of_states": {"bin_width_cm-1": 40, "percent_of_modes": [0, 2, 14, 10, 9, 7, 11, 7, 8, 6, 3, 4, 0, 4, 3, 7, 0, 0, 5, 1], "percent_imaginary": 0.1}, "mean_frequency_cm-1": null, "zero_point_energy_meV_per_atom": null, "vibrational_entropy_J_per_K_mol_atoms": null, "isochoric_heat_capacity_J_per_K_mol_atoms": null}, "structure": {"cell": {"a": 9.705, "b": 5.601, "c": 5.637, "beta": 125.49}, "sites": [["Sr", "4i", 0.2501, 0, 0.7476], ["Fe", "2a", 0, 0, 0], ["Sb", "2d", 0, 0.5, 0.5], ["O", "4i", 0.2522, 0, 0.2009], ["O", "8j", 0.0269, 0.2519, 0.2795]], "relaxed_in": "r²SCAN+U (U = 2.5 eV on Fe)", "starting_structure": "a calculated one from the Materials Project"}, "ground_state": {"method": "r²SCAN+U", "program": "our DFT code", "energy_above_hull_meV_per_atom": 0, "magnetic_order": "antiferromagnetic"}, "notes_on_the_results": {"notes": ["There are imaginary modes at 1 of the 8 wavevectors that were calculated. The lowest calculated mode is 31i cm⁻¹ at the zone-boundary point q = (1, 0, 0). It has 64% of its kinetic energy on O and 36% on Sr. O moves furthest. So the crystal would distort at 0 K, unless zero-point motion prevents it. Heat can make such a structure stable, which harmonic phonons can't show.", "The optical frequencies at Γ are without the shift of the longitudinal modes, which takes none above the highest.", "The sums over the modes don't count as values, since they need every mode to be real. With every imaginary mode taken as a real one of the same size, the sums over the zone give a mean frequency of 316 cm⁻¹, a zero-point energy of 58.7 meV per atom, and at 298 K an entropy of 22.2 and a heat capacity of 20.1 J/(K·mol of atoms). The lowest gap in the spectrum runs from 464 to 519 cm⁻¹.", "The forces are those of its calculated antiferromagnetic order at 0 K.", "The remaining notes are on the crystal's structure and ground state.", "In its magnetic order, a distortion shifts atoms by up to 0.01 Å, which is averaged out in the structure that is given."]}, "run_times": {"this_property": ["Our DFT code, r²SCAN+U single point, 151 runs (spin-polarised): from 12 s (20 atoms, 108 k-points) to 58 s (40 atoms, 54 k-points) on 16 vCPUs (AMD EPYC), summing to 80 min.", "Our DFT code, PBEsol+U single point (20 atoms, 36 k-points, spin-polarised): 16 s on 4 vCPUs (AMD EPYC).", "Our DFT code, PBEsol+U single point (20 atoms, 150 k-points, spin-polarised): 16 s on 16 vCPUs (AMD EPYC).", "Our DFT code, PBEsol+U relaxation (20 atoms, 36 k-points, spin-polarised, 6 steps): 14 s on 16 vCPUs (AMD EPYC).", "Our DFT code, PBEsol+U single point with band energies, 2 runs (20 atoms, 150 k-points, spin-polarised): 21 s (bands at 52 k-points) and 35 s (bands at 143 k-points) on 16 vCPUs (AMD EPYC).", "Our DFT code, PBEsol+U DFPT permittivity and Born charges with their ground state (20 atoms, 64 k-points, further k-points of its own for the field's response, spin-polarised): 47 s on 16 vCPUs (AMD EPYC).", "phonopy, phonon spectrum and thermal properties from given force constants (10 atoms): 4 s on 4 vCPUs (Intel Xeon).", "phonopy, phonon density of states from given force constants (10 atoms): 2 s on 4 vCPUs (Intel Xeon).", "phonopy, phonon dispersion from given force constants (10 atoms): 1 s on 4 vCPUs (Intel Xeon).", "Together these used 22 vCPU-hours."]}}